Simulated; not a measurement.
{"formula": "Ga3AlO6", "space_group": "P-1", "property": "orbital make-up of the electronic states", "method": {"name": "r²SCAN, with Löwdin's projections of the states", "program": "our DFT code", "known_error": "In our tests on 61 crystals, our DFT code and VASP agreed within 0.05 eV on a centre and 1 point on a share nine times in ten, but another choice of orbitals often changes a share by 10 to 60% of itself, and typically moves a centre by 0.1 eV, or by 0.3 for an early metal's d and 0.7 for a metal's p."}, "notes": ["Our DFT code projects the states on free atoms' orbitals, made orthogonal by Löwdin's method, and our own script averages over energy, so counts and shares are approximate.", "A shell's centre is the mean energy of the middle 80% of its filled states, over all its element's atoms, and its marks are the means around their 10% and 90% points. Its count includes its share of the bonds, so a formally empty shell has one too.", "What a shell has below the lowest energy that is counted, as in the 2s bands of N, O and F, is left out, so its count can be short.", "Energies are from the valence-band top, and states are counted down to −12 eV, or −17 for Ga 4s. A shell may have gaps between its marks, so its centre is a mean and needn't be a level. Weight in a distant band can pull a mark far out, and the centre too.", "The shares of the highest filled and the lowest empty state are means over any states that are degenerate with them. Those within 0.3 eV can differ, since a flatter band nearby can outweigh that state.", "The remaining notes are on the crystal's structure and ground state.", "The gap in r²SCAN is typically 20 to 30% too narrow, by our tests."], "caution": "Some of these results are doubtful; see the notes after them.", "values": {"filled_shells": {"Ga 4s": {"electrons_per_atom": 0.5, "centre_eV": -5.77, "lower_mark_eV": -6.9, "upper_mark_eV": -3.4}, "Ga 4p": {"electrons_per_atom": 0.7, "centre_eV": -3.56, "lower_mark_eV": -5.6, "upper_mark_eV": -1.8}, "Al 3p": {"electrons_per_atom": 0.6, "centre_eV": -3.62, "lower_mark_eV": -5.5, "upper_mark_eV": -1.8}, "O 2p": {"electrons_per_atom": 5.0, "centre_eV": -2.57, "lower_mark_eV": -5.6, "upper_mark_eV": -0.6}}, "shares_within_0.3_eV_of_the_valence_band_top_percent": {"O 2p": 98, "the rest": 2}, "shares_within_0.3_eV_of_the_conduction_band_bottom_percent": {"Ga 4s": 49, "O 2p": 7, "Ga 4p": 4, "Al 3p": 1, "the rest": 39}, "shares_of_the_highest_filled_state_percent": {"O 2p": 98, "Ga 4p": 1, "the rest": 1}, "shares_of_the_lowest_empty_state_percent": {"Ga 4s": 54, "O 2p": 4, "Ga 4p": 1, "the rest": 41}}, "structure": {"cell": {"a": 6.001, "b": 6.244, "c": 6.498, "alpha": 71.31, "beta": 62.51, "gamma": 76.06}, "sites": [["Ga", "2i", 0.0764, 0.3186, 0.1892], ["Ga", "2i", 0.1054, 0.1787, 0.7049], ["Ga", "2i", 0.401, 0.8149, 0.2957], ["Al", "2i", 0.4206, 0.6808, 0.8207], ["O", "2i", 0.0618, 0.6551, 0.0613], ["O", "2i", 0.1294, 0.9929, 0.248], ["O", "2i", 0.2335, 0.3286, 0.3884], ["O", "2i", 0.2851, 0.6709, 0.6145], ["O", "2i", 0.3706, 0.998, 0.7633], ["O", "2i", 0.4497, 0.352, 0.9365]], "relaxed_in": "r²SCAN", "starting_structure": "an ordered model of a disordered alloy, made by putting other elements into a structure from the Materials Project or the Crystallography Open Database and relaxing it with the learned potential PET-OMat"}, "ground_state": {"method": "r²SCAN", "program": "our DFT code", "energy_above_hull_meV_per_atom": 3, "magnetic_order": "none"}, "notes_on_the_results": {"notes": ["The rest of the states lies in shells that aren't named, such as most elements' outer s, or in no orbital, as between the atoms. At the lowest empty state it is so large that the named shells are a poor description."]}, "run_times": {"this_property": ["Our DFT code, r²SCAN single point with density of states (20 atoms, 5×5×5 k-mesh, 1,100-point k-mesh for the density of states): 45 s on 16 vCPUs (AMD EPYC)."]}}